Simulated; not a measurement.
{"formula": "BeAl2O4", "space_group": "Pnma", "property": "the electronic and static permittivities, Born charges and optical vibrations at Γ", "method": {"name": "the dielectric response, starting from the crystal as relaxed in HSE06", "program": "our DFT code", "run_in": "HSE06", "as_run": ["Our DFT code calculated the response to a field and the vibrations at Γ by perturbation theory in HSE06, for the relaxed crystal. The force constants come from a coarser k-mesh than usual, and are corrected by the change that r²SCAN shows between the two."], "by_quantity": ["birefringence: HSE06, of the electrons alone, at long wavelengths; in size", "refractive index: HSE06, of the electrons alone, at long wavelengths"], "in_general": "Perturbation theory gives the electronic permittivity and, except in most magnets, the Born charges. Where it can't take the ground state's functional, another stands in. Harmonic vibrations give the ions' part. Against measurements, r²SCAN's electronic permittivity was typically 5% off (HSE06's 2%), at worst 31% high or 66% low, and the top frequency 3%. Across 120 crystals, r²SCAN's static permittivity was typically 4% off below 20, and 21% above. Our DFT code gives the electrons' response and force constants. A repeat uses VASP. Our own scripts take slopes where runs give only forces or Berry phases, impose symmetry and sum rules, find the modes, and apply Gonze and Lee's formulas."}, "notes": ["Our DFT code calculated the response to a field and the vibrations at Γ by perturbation theory in HSE06, for the relaxed crystal. The force constants come from a coarser k-mesh than usual, and are corrected by the change that r²SCAN shows between the two."], "values": {"electronic_permittivity": 2.97, "static_permittivity": 8.8, "refractive_index": 1.722, "birefringence": 0.005, "lowest_optical_vibration_at_Γ_in_cm⁻¹": 161, "highest_vibration_at_Γ_without_the_longitudinal_shift_in_cm⁻¹": 976, "highest_vibration_at_Γ_with_the_longitudinal_shift_in_cm⁻¹": 1103}, "structure": {"cell": {"a": 9.39, "b": 5.466, "c": 4.416}, "sites": [["Be", "4c", 0.0924, 0.25, 0.4323], ["Al", "4a", 0, 0, 0], ["Al", "4c", 0.2725, 0.25, 0.9948], ["O", "4c", 0.0903, 0.25, 0.7866], ["O", "4c", 0.4334, 0.25, 0.241], ["O", "8d", 0.1632, 0.0159, 0.2568]], "relaxed_in": "HSE06", "starting_structure": "a measured one from the Crystallography Open Database"}, "notes_on_the_results": {"notes": ["Electronic permittivity ε∞, with the ions held: 2.96 along a, 2.98 along b and 2.96 along c, with a mean of 2.97. Well below the gap and above the vibrations, the mean gives a refractive index of 1.722, and the birefringence is 0.005.", "Born charges in e, as means over directions: Be +1.77 (principal values +1.62, +1.71 and +1.98), Al1 +2.86 (principal values +2.68, +2.72 and +3.17), Al2 +3.07, O1 −1.92 (principal values −2.19, −1.79 and −1.79), O2 −1.93 (principal values −2.22, −1.80 and −1.75), O3 −1.93 (principal values −2.22, −1.82 and −1.74).", "Static permittivity, with the ions free and the cell held: 9.23 along a, 9.02 along b and 8.22 along c, with a mean of 8.82. Of the 5.86 that the ions add to the mean, 0.84 comes from the vibration at 497 cm⁻¹ (kinetic energy 65% Al, 24% O and 10% Be), 0.67 from that at 525 cm⁻¹ (66% O and 32% Al) and 0.63 from that at 429 cm⁻¹ (56% Al, 28% O and 16% Be). The lowest vibration that adds 0.1 or more is at 356 cm⁻¹ (74% Al and 20% O), and adds 0.38. The polar vibrations' mean frequency, weighted by what each adds and taken over inverse squares, is 483 cm⁻¹.", "Optical vibrations at Γ, without the longitudinal shift, run from 161 to 976 cm⁻¹, and number 81. The lowest one's kinetic energy is 48% Al and 44% O, and the highest one's 78% Be and 17% O. With the field that a long polar wave brings, the highest frequency in any direction is 1103 cm⁻¹, and that vibration's kinetic energy is 60% Be and 34% O."]}, "run_times": {"this_calculation": ["Our DFT code, HSE06 DFPT Γ-point phonons with their ground state (28 atoms, 18 k-points): 33 min on 16 vCPUs (Intel Xeon).", "Our DFT code, r²SCAN DFPT Γ-point phonons with their ground state, 2 runs (28 atoms): 92 s (18 k-points) and 6.9 min (48 k-points) on 16 vCPUs (Intel Xeon).", "Our DFT code, HSE06 single point (28 atoms, 12 k-points): 19 s on 16 vCPUs (Intel Xeon).", "Our DFT code, HSE06 DFPT permittivity and Born charges with their ground state (28 atoms, 12 k-points): 93 s on 16 vCPUs (Intel Xeon).", "Together these used 12 vCPU-hours."]}}